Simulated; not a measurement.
{"formula": "RbCu2VS4", "space_group": "Ama2", "property": "orbital make-up of the electronic states", "method": {"name": "r²SCAN, with Löwdin's projections of the states", "program": "our DFT code", "known_error": "In our tests on 61 crystals, our DFT code and VASP agreed within 0.05 eV on a centre and 1 point on a share nine times in ten, but another choice of orbitals often changes a share by 10 to 60% of itself, and typically moves a centre by 0.1 eV, or by 0.3 for an early metal's d and 0.7 for a metal's p."}, "notes": ["Our DFT code projects the states on free atoms' orbitals, made orthogonal by Löwdin's method, and our own script averages over energy, so counts and shares are approximate.", "A shell's centre is the mean energy of the middle 80% of its filled states, over all its element's atoms, and its marks are the means around their 10% and 90% points. Its count includes its share of the bonds, so a formally empty shell has one too.", "Energies are from the valence-band top, and states are counted down to −12 eV, or −17 for Rb 4p, V 3d and S 3p. A shell may have gaps between its marks, so its centre is a mean and needn't be a level. Weight in a distant band can pull a mark far out, and the centre too.", "The shares of the highest filled and the lowest empty state are means over any states that are degenerate with them. Those within 0.3 eV can differ, since a flatter band nearby can outweigh that state.", "The rest of the states lies in shells that aren't named, such as most elements' outer s, or in no orbital, as between the atoms. Most metals' empty p shells aren't projected on, so their neighbours' counts and shares take in part of that weight.", "These states are calculated without spin–orbit coupling, which would split Rb 4p.", "The remaining notes are on the crystal's structure and ground state.", "r²SCAN puts Cu's and Ag's filled d levels too high, so such a compound's gap is typically 0.6 to 1.1 eV too narrow, and can close."], "structure": {"cell": {"a": 7.404, "b": 18.397, "c": 5.391}, "sites": [["Rb", "4b", 0.25, 0.1826, 0], ["Cu", "4a", 0, 0, 0.2629], ["Cu", "4b", 0.25, 0.396, 0.2464], ["V", "4b", 0.25, 0.3934, 0.7468], ["S", "4b", 0.25, 0.2991, 0.5096], ["S", "4b", 0.25, 0.4927, 0.5137], ["S", "8c", 0.0095, 0.3942, 0.9814]], "relaxed_in": "r²SCAN", "starting_structure": "a measured one from the Crystallography Open Database"}, "values": {"filled_shells": {"Rb 4p": {"electrons_per_atom": 6.0, "centre_eV": -10.91, "lower_mark_eV": -11.0, "upper_mark_eV": -10.9}, "Cu 3d": {"electrons_per_atom": 9.6, "centre_eV": -2.41, "lower_mark_eV": -4.2, "upper_mark_eV": -0.9}, "V 3d": {"electrons_per_atom": 3.9, "centre_eV": -2.96, "lower_mark_eV": null, "upper_mark_eV": -1.2}, "S 3p": {"electrons_per_atom": 4.7, "centre_eV": -3.24, "lower_mark_eV": -5.1, "upper_mark_eV": -0.8}}, "shares_within_0.3_eV_of_the_valence_band_top_percent": {"S 3p": 57, "Cu 3d": 38, "V 3d": 3, "the rest": 2}, "shares_within_0.3_eV_of_the_conduction_band_bottom_percent": {"V 3d": 66, "S 3p": 22, "Cu 3d": 7, "the rest": 5}, "shares_of_the_highest_filled_state_percent": {"S 3p": 62, "Cu 3d": 35, "V 3d": 1, "the rest": 2}, "shares_of_the_lowest_empty_state_percent": {"V 3d": 71, "S 3p": 18, "Cu 3d": 6, "the rest": 5}}, "ground_state": {"method": "r²SCAN", "program": "our DFT code", "energy_above_hull_meV_per_atom": 0, "magnetic_order": "none"}, "notes_on_the_results": {"notes": ["Part of V 3d lies far down, among the s bands, which pull its lower mark down to −6.7 eV, so that isn't given as a value.", "The highest energy at which Rb 4p holds most of the states is −10.79 eV, and the next band begins 4.95 eV above that."]}, "run_times": {"this_property": ["Our DFT code, r²SCAN single point with density of states (16 atoms, 100 k-points, 968-point k-mesh for the density of states): 84 s on 16 vCPUs (AMD EPYC)."]}}